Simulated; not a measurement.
{"fragment": "Mo(cyclo[CCHCHCHCHCH])", "formula": "MoC6H5", "covered_by": "C*, 8 in the cell, or 7.2 a nm²", "face": "Mo(321)", "about": "Part of a network of reactions for the thermal atomic layer deposition of Mo on itself. The slab was cut from the crystal at rev-vdW-DF2's lattice (a = 3.149 Å), and is 8.2 Å thick, with its lowest 45% of atoms held. It has narrow (110) terraces, between close-packed steps. In rev-vdW-DF2's tests of this slab with Cl, CO and an adatom, a finer k-mesh than the energies' moved an energy of adsorption by up to 0.02 eV (0.9%), a wider cell (where the site was the same) by 0.010 eV (0.5%), and more held layers by 0.007 eV (0.4%), where the percentages are of those energies' mean size.", "method": "Plane-wave PAW DFT in our DFT code. rev-vdW-DF2 made the structures and vibrations, from starts that learned potentials proposed, and r²SCAN+rVV10, optB88-vdW and RPBE are single points on those structures. optB88-vdW is close kin to rev-vdW-DF2, so their agreement shows little. RPBE has no dispersion, so it binds large fragments too weakly, to the slab and to each other. A star marks what is adsorbed. Energies are electronic, with no zero-point energy unless they say so. PET-MAD ran with D3 dispersion. The slab is Mo66, with its lowest 30 atoms held, in a cell of 1.11 nm² by 25 Å, with a dipole correction. Its k-mesh is 2×2 shifted for structures and 3×3 for energies, which are extrapolated from a Gaussian smearing of 0.2 eV. Each energy had a search for lower electronic states. rev-vdW-DF2's also tested for a magnet, and the other methods have spin only where it found one. In a bond or a structure the slab's atoms are marked (s) and the layer's (l), and z is from the slab's highest atom under the layer alone. Atoms count as bonded within 1.22 times the sum of their covalent radii plus 0.1 Å, and hollows of different stacking aren't told apart. Wavenumbers are with the slab held still, so by the reduced mass the stretch of a bond to one of its atoms is too low, by up to about half where that atom is much the lighter. The layer is held still too, so the stretch of a heavy atom's bond to one of its light atoms can be several times too low. The layer's copies are spectators, and whatever the equation names is added to them. Every structure has that same count, which stay whole on the slab but are arranged anew, and its energy is taken against the layer alone, as its own search arranged it, which needn't be the lowest way. What is added can squeeze the spectators into the rest of a small cell, which can cost more than on a wide face at this coverage. Only a metal atom that is added, bare or in a complex, may bond to spectators, and not if one of its ligands is their like. Any other bond to one counts as another species, and so as another step. Whether such a layer would form, or last at a process's temperature, isn't tested here.", "the_layer_alone_in_rev-vdW-DF2": {"copies_by_their_bonds": {"C to 5 Mo": 6, "C to 4 Mo": 2}, "it_rebuilds_the_face": "It moves atoms of the slab by up to about 0.9 Å."}, "known_errors": ["Against 9 binding energies of H, O and small molecules on Ru, Rh and Ir, derived from measurements, the mean absolute error was 0.33 eV (29% of the mean size) in rev-vdW-DF2, 0.49 (43%) in r²SCAN+rVV10, 0.33 (29%) in optB88-vdW and 0.29 (25%) in RPBE. In rev-vdW-DF2, all of them were too strong. RPBE's error is mostly that of NH₃ and two alkanes, which it binds too weakly or not at all. In rev-vdW-DF2, 7 differences between them of over 0.2 eV (0.61 on average) were 25% off, and 100% had the right sign. So rev-vdW-DF2 missed our pass mark (0.2 eV and 25%, with differences under 50% off and 85% right in sign). Trends between faces are barely tested. No measured case had a halogen, a precursor or a large ligand, or was on Mo or a compound.", "In all 26 whole reactions that were checked against tabulated enthalpies (of metal halides, carbonyls and RuO₄), all four methods put the way from the gaseous precursor to the film too far uphill, by a mean 1.6 to 1.9 eV a molecule (47% to 57% of the mean size). Their spread doesn't show this error, and how it's shared among the steps is unknown.", "That check is of clean faces. Among spectators only two values were checked, water's binding among O on Ru and CO's barrier to burning among O on Rh (with 0.44 of a layer, against the measured 0.5), and the mean absolute error was 0.18 eV (20% of the mean size) in rev-vdW-DF2, 0.33 (37%) in r²SCAN+rVV10, 0.18 (21%) in optB88-vdW and 0.27 (30%) in RPBE. These are too few for a pass.", "A lower arrangement may exist. A fragment that is no step's reactant has seldom had such a start.", "Of 161 random states and tops on covered faces, a search twice as long from another seed found one lower by over 0.1 eV for 29 (18%), by 1.12 eV at most, and only a higher one for 25. It found one for 1 of the 2 that had none.", "In 14 random cases with no spin in the narrower cells, VASP's r²SCAN+rVV10 gave the saddles' heights over their two ends within 0.008 eV of this program's on average (1.0% of their mean size), and 0.04 eV at worst."], "search": "The learned potential PET-MAD relaxed 68 starts, and then 32 changes to the lowest. One more had DFT's state on the clean face, held while the spectators settled. Some were set aside, as two spectators came within bonding distance (12 starts); it broke up (4 starts); it bonded to a spectator (1 start); one of the slab's atoms left its site (1 start). Another learned potential relaxed the lowest again. DFT relaxed 7 of the proposed structures. The given state is from one that was taken from the path of a step.", "reaction": "Mo(solid) + 6 CH4(g) → Mo(cyclo[CCHCHCHCHCH])* + 9.5 H2(g)", "its_energy_eV": {"covered": {"rev-vdW-DF2": 4.05, "r²SCAN+rVV10": 4.87, "optB88-vdW": 4.17, "RPBE": 6.43, "range": "2.38 eV, 49% of their mean size (0.82 eV without RPBE)", "signs": "agree"}, "clean": {"rev-vdW-DF2": 4.68, "r²SCAN+rVV10": 5.32, "optB88-vdW": 4.78, "RPBE": 6.82}}, "rise_from_the_clean_face_eV": {"rev-vdW-DF2": -0.63, "r²SCAN+rVV10": -0.45, "optB88-vdW": -0.61, "RPBE": -0.4, "range": "0.23 eV, 44% of their mean size (0.18 eV without RPBE)", "signs": "agree"}, "in_rev-vdW-DF2": {"bonded": "Mo to 7 Mo; C to 3 Mo; C to 2 Mo (×2); C to 1 Mo (×2); Mo to a spectator's C", "bonded_on_the_clean_face": "Mo to 6 Mo; C to 1 Mo (×3); C to 2 Mo (×3)", "bonds_to_the_slab_Å": {"Mo1–Mo(s)": [2.62, 2.69, 2.76, 2.97, 3.07, 3.1, 3.2], "C2–Mo(s)": [2.17, 2.37, 2.38], "C3–Mo(s)": [2.3, 2.41], "C5–Mo(s)": [2.32, 2.35], "C7–Mo(s)": [2.37], "C11–Mo(s)": [2.23]}, "own_bonds_Å": {"C2–C3": 1.49, "C3–C5": 1.48, "Mo1–C7": 2.56, "C5–C7": 1.48, "Mo1–C9": 2.17, "C7–C9": 1.46, "Mo1–C11": 2.64, "C2–C11": 1.5, "C9–C11": 1.45}, "bader_charge_e": -0.98, "bader_charges_e": {"Mo1": 0.67, "C2": -0.55, "C3": -0.29, "C5": -0.31, "C7": -0.23, "C9": -0.21, "C11": -0.25}, "work_function_eV": {"the_layer_alone": 4.57, "with_it": 4.12}, "wavenumbers_cm-1": "133 174 183 186 219 248 262 306 329 418 473 535 552 567 670 737 751 788 834 850 885 932 949 1061 1072 1144 1190 1255 1259 1309 1325 2907 2913 2950 3012 3027", "to_the_nearest_spectators_Å": ["Mo1–C(l) 2.08", "H4–C(l) 2.92", "C2–C(l) 3.18"], "structure_Å": "Mo1 0.00 0.00 0.53; C2 -3.20 1.63 0.63; C3 -2.76 3.05 0.51; H4 -3.54 3.74 0.88; C5 -1.36 3.43 0.78; H6 -1.18 4.40 1.27; C7 -0.43 2.40 1.30; H8 0.47 2.79 1.77; C9 -1.02 1.25 1.98; H10 -0.70 1.00 2.99; C11 -2.32 0.79 1.51; H12 -2.84 0.11 2.20; Mo(s) 0.96 -1.61 -1.90; Mo(s) -1.06 0.22 -1.86; Mo(s) -0.04 2.69 -1.02; Mo(s) 1.88 0.83 -1.20; Mo(s) 2.94 -1.19 0.06; Mo(s) -2.83 -0.57 -0.18; Mo(s) -0.82 -2.54 -0.18; Mo(s) -3.00 2.10 -1.70; Mo(s) -5.15 1.13 -0.17; Mo(s) -2.14 4.63 -1.04; C(l) 1.01 -1.82 0.56; C(l) -5.92 5.03 -0.19; C(l) -4.94 -0.75 -0.58"}, "doubts": ["Some of these results are doubtful; see the notes after them."], "notes_on_the_results": {"doubts": ["Mo(cyclo[CCHCHCHCHCH])*, with the layer, moves an atom of the slab by about 1.76 Å, so it doesn't simply lie on the face as that was cut.", "Mo(cyclo[CCHCHCHCHCH])* on the clean face has a ring that lies on the slab, and holds its Mo by only one carbon, so it's well on the way to splitting."]}, "run_times": ["a search for a fragment's layers with the learned potential PET-MAD (84 atoms): 1,923 s on 16 vCPUs (AMD EPYC).", "anneals by molecular dynamics, and relaxations with a learned potential, and not DFT (74 atoms): 122 s on one shared H100.", "relaxations with a learned potential, and not DFT, 2 runs (74 to 86 atoms): 1 to 3 s each on one shared H100.", "rev-vdW-DF2 relaxation of a slab in our DFT code, 12 runs (74 to 86 atoms): 78 to 586 s each on 16 vCPUs (AMD EPYC, Intel Xeon).", "rev-vdW-DF2 single point on a slab in our DFT code, with a search for lower electronic states, 4 runs (74 to 86 atoms): 202 to 785 s each on 16 vCPUs (AMD EPYC, Intel Xeon).", "a search for a fragment's poses with the learned potential PET-MAD (78 atoms): 725 s on 16 vCPUs (Intel Xeon).", "a search for a fragment's poses among spectators with the learned potential PET-MAD (86 atoms): 485 s on 16 vCPUs (AMD EPYC).", "a search for spectators' places around a held fragment with the learned potential PET-MAD (86 atoms): 198 s on 16 vCPUs (AMD EPYC).", "r²SCAN+rVV10 single point on a slab in our DFT code, with a search for lower electronic states, 2 runs (74 to 86 atoms): 235 to 539 s each on 16 vCPUs (Intel Xeon).", "optB88-vdW single point on a slab in our DFT code, with a search for lower electronic states, 2 runs (74 to 86 atoms): 102 to 238 s each on 16 vCPUs (Intel Xeon).", "RPBE single point on a slab in our DFT code, with a search for lower electronic states, 2 runs (74 to 86 atoms): 45 to 292 s each on 16 vCPUs (AMD EPYC, Intel Xeon).", "rev-vdW-DF2 force constants of an adsorbate by finite differences in our DFT code, 2 runs (86 atoms): 1,058 to 2,257 s each on 16 vCPUs (Intel Xeon)."]}